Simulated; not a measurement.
{"formula": "K2Sn2O3", "space_group": "I2_13", "property": "surface energy and band edges", "of": {"face": "(1 0 0)", "terminations": ["O, with Sn4O2 at 0.14 Å beneath it as cut", "K4O2, with O at 1.95 Å beneath it as cut"]}, "method": {"name": "r²SCAN on a slab, with HSE06 for the band edges that are marked so", "program": "dft", "known_error": "In our tests on ten faces, ionisation energies were on average 0.4 eV off in HSE06 and 0.8 in r²SCAN, and up to 1.1 and 1.7 too low (MgO), and seven faces' affinities 0.3 and 0.4 eV off on average, and up to 0.9 and 1.2; the surface energy is untested."}, "notes": ["The band edges are the crystal's own, and leave out the face's states in the gap, which either side may hold.", "The cut breaks 11.4 K–O (2.87 to 2.95 Å) and 2.9 Sn–O (2.06 Å) bonds per nm², for the two new faces together.", "The slab's two sides differ, so its energy and stress are their means, and any pair of numbers is in the order of the terminations.", "The slab is bare and stoichiometric. A learned potential (PET-OMat) chose its cut and starting positions, from which r²SCAN relaxed it, with its middle held. A reconstruction may have been missed.", "The values leave out spin–orbit coupling.", "The remaining notes are on the crystal's structure and ground state.", "The gap in r²SCAN is typically 20 to 30% too narrow, by our tests."], "caution": "Some of these results are doubtful; see the notes after them.", "structure": {"cell": {"a": 8.362}, "sites": [["K", "8a", 0.0093, 0.0093, 0.0093], ["Sn", "8a", 0.2449, 0.2449, 0.2449], ["O", "12b", 0.2668, 0, 0.25]], "relaxed_in": "r²SCAN", "starting_structure": "a calculated one from the Materials Project", "slab": {"atoms": 70, "thickness_A": 20.9, "surface_cell": {"a": 8.36, "b": 8.36, "gamma": 90.0}}}, "values": {"mean_surface_energy_J_per_m2": 0.53, "ionisation_energy_eV": [3.38, 1.53], "electron_affinity_eV": [1.88, 0.03], "ionisation_energy_hse06_eV": [3.46, 1.72], "electron_affinity_hse06_eV": [1.6, -0.14], "empty_surface_states_below_conduction_bottom_eV": 1.25, "mean_tensile_surface_stress_averaged_over_directions_N_per_m": 0.0, "outer_atoms_move_out_from_slab_middle_A": [{"O": -0.36}, {"K": -0.17, "O": -0.19}]}, "ground_state": {"method": "r²SCAN", "program": "dft", "energy_above_hull_meV_per_atom": 0, "magnetic_order": "none"}, "notes_on_the_results": {"notes": ["The ionisation energy lies outside the usual range, so it may be wrong.", "Relaxing moves Sn atoms by up to 1.2 Å, so the values are of a face that has rearranged, and may no longer end as it was cut.", "The slab has a gap of at most 0.4 eV, because its faces have states of their own or charge passes between them. Moments or a larger reconstruction could widen the gap and lower the energy.", "The lowest of the face's empty states lies only 1.28 eV under the lower of the two vacuum levels. If it's on that side, it may reach well outside the face.", "Another cut of this face gives 0.55 J/m²."]}, "run_times": {"this_property": ["The learned potential PET-OMat, first guess at the structure, which DFT may not use (14 atoms): 7 s on 4 vCPUs (AMD EPYC).", "The learned potential PET-OMat, screening and relaxations of candidate slabs, 3 runs (at most 128 atoms): from 79 s (1 face) to 9.6 min (9 faces) on 16 vCPUs (AMD EPYC), summing to 14 min.", "r²SCAN single point, 24 runs: from 8 s (28 atoms, 9 k-points, cell with vacuum) to 7.5 min (70 atoms, 40 k-points, cell with vacuum) on 16 vCPUs, summing to 44 min.", "r²SCAN single point, 9 runs: from 18 s (14 atoms, 54 k-points) to 1.8 min (14 atoms, 120 k-points) on 4 vCPUs (Intel Xeon), summing to 7.6 min.", "r²SCAN relaxation in a fixed cell, 10 runs (cell with vacuum): from 27 s (42 atoms, 4 k-points, 6 steps) to 4.2 min (84 atoms, 8 k-points, 6 steps) on 16 vCPUs (Intel Xeon), summing to 16 min.", "r²SCAN single point with band energies, 5 runs (cell with vacuum): from 60 s (42 atoms, 16 k-points, bands at 20 k-points) to 7.1 min (84 atoms, 12 k-points, bands at 17 k-points) on 16 vCPUs (Intel Xeon), summing to 18 min.", "r²SCAN single point with band energies, 2 runs (14 atoms, bands at 1 k-point): 14 s (3×3×3 k-mesh) and 17 s (32 k-points) on 4 vCPUs (Intel Xeon).", "HSE06 single point with band energies (14 atoms, 32 k-points, bands at 1 k-point): 31 s on 16 vCPUs (AMD EPYC).", "HSE06 single point, 5 runs (cell with vacuum): from 82 s (42 atoms, 4 k-points) to 8.7 min (56 atoms, 6 k-points) on 16 vCPUs (Intel Xeon), summing to 17 min.", "Together these used 30 vCPU-hours.", "These runs were for 6 cuts of its faces together."]}}